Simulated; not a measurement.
{"material": "amorphous Y₀.₈Ti₀.₂O₁.₆ on GaN", "family": "amorphous insulators on GaN and silicon carbide", "design": {"channel": "GaN", "host": "Y", "guest": "Ti", "share": 0.2, "nitrogen": 0}, "what": "one cell of amorphous Y₀.₈Ti₀.₂O₁.₆", "formula": "Ti8Y32O64", "method": "Quenched from the melt with the learned potential PET-MAD, which also gave the vibrations, and relaxed with its cell in r²SCAN (our DFT code). The gap with vibrations is from one snapshot, so its difference from the gap at rest is noisy. A gap is at Γ. It passes over one filled level for every 20 anions, and up to as many empty ones that are spread over fewer than ten atoms. The optical permittivity is from r²SCAN in VASP.", "check_against_measurements": {"summary": "Barriers for holes were compared with 18 photoemission values from three groups, mostly of simple oxides on GaN. A change of insulator within one group's values was 0.63 eV off, against 1.03 eV for predicting no change, but among the metal oxides alone it was hardly better than predicting no change. Barriers for electrons failed the same check (1.6 eV off, no better than no change), and oxynitrides, the interface's own dipole and the other properties are unchecked.", "properties": {"barrier for holes": {"bar": "missed, with an error in a change of 0.63 eV, where 0.5 was allowed and predicting no change gives 1.03", "least_change_taken_as_resolved": "0.65 eV"}}, "failed": {"barrier for electrons": "an error in a change of 1.63 eV, against a bar of 0.50 and 1.60 for predicting no change"}}, "known_limit": "Against 12 measured cases on GaN and SiC, ten of this method's conduction edges were within about 0.8 eV, as often high as low. MgO's was about 3 eV too low, and that of an oxide of Al and Ti 1.5 eV too high. So a change in the barrier for electrons between insulators was no better than predicting none.", "caveats": ["By our own rule, a cell is partly crystallised if its cations' strongest Bragg peak is over half a perfect crystal's. Glassy ones have 0.15 to 0.4 of it, and some lie between.", "The hybrid's gaps of these glasses can miss those of real films by about 2 eV either way. Silica's is 9.9 eV against a measured 8.9 (Afanas'ev and Stesmans, 2000), and MgO's barriers on GaN are 2.3 eV for holes and 0.1 for electrons, against a measured 1.2 and 2.8 (Supardan and colleagues, 2019)."], "quench_ps": 13.8, "partly_crystallised": false, "density_g_cm3": 4.741, "optical_permittivity_zz": 3.967, "gap_ev": {"r2scan": 3.842, "hse06": 4.912, "dielectric_dependent_pbe0": 5.701, "dielectric_dependent_pbe0_with_vibrations": 5.476}, "cations": {"Ti": {"anions_around": 5.375, "median_bond_angstrom": 1.909}, "Y": {"anions_around": 6.656, "median_bond_angstrom": 2.319}}, "largest_force_left_ev_angstrom": 0.035, "structure_from_learned_potential": {"lattice_angstrom": [[11.485, 0.0, 0.0], [0.0, 11.485, 0.0], [0.0, 0.0, 11.485]], "sites_fractional": [["Ti", 0.0811, 0.9386, 0.9897], ["Y", 0.1522, 0.6198, 0.3213], ["O", 0.9426, 0.0922, 0.0519], ["Y", 0.3292, 0.0737, 0.0589], ["O", 0.8929, 0.4667, 0.6881], ["O", 0.0919, 0.0641, 0.8698], ["O", 0.7373, 0.4621, 0.9819], ["Y", 0.9093, 0.8145, 0.4792], ["O", 0.2004, 0.8436, 0.6776], ["Y", 0.8432, 0.6418, 0.7409], ["Ti", 0.3582, 0.3727, 0.1388], ["O", 0.4076, 0.6547, 0.244], ["Y", 0.8415, 0.925, 0.0848], ["Y", 0.0333, 0.4239, 0.8066], ["Ti", 0.3952, 0.2421, 0.5276], ["Y", 0.2327, 0.4462, 0.5639], ["O", 0.6559, 0.556, 0.2156], ["O", 0.9275, 0.2298, 0.4841], ["O", 0.8823, 0.0734, 0.7179], ["O", 0.8641, 0.6279, 0.114], ["O", 0.7551, 0.2692, 0.2119], ["Y", 0.3501, 0.4231, 0.85], ["Y", 0.2329, 0.1695, 0.7582], ["O", 0.6527, 0.2866, 0.7203], ["Y", 0.7984, 0.6565, 0.2924], ["O", 0.7263, 0.0742, 0.4165], ["O", 0.7263, 0.3581, 0.504], ["Y", 0.5625, 0.9177, 0.067], ["Y", 0.1972, 0.6877, 0.7776], ["O", 0.9989, 0.2913, 0.2002], ["O", 0.3642, 0.4873, 0.0327], ["O", 0.3482, 0.0821, 0.8768], ["O", 0.7059, 0.8117, 0.1663], ["O", 0.0064, 0.8448, 0.1058], ["Y", 0.5915, 0.1808, 0.2511], ["O", 0.4977, 0.2994, 0.8997], ["Y", 0.5182, 0.1205, 0.8023], ["Y", 0.346, 0.6842, 0.058], ["O", 0.4925, 0.1669, 0.4283], ["O", 0.8895, 0.9482, 0.3025], ["O", 0.4971, 0.344, 0.2036], ["O", 0.5719, 0.6058, 0.466], ["Y", 0.7634, 0.1854, 0.5919], ["Y", 0.0344, 0.9424, 0.714], ["O", 0.0155, 0.6292, 0.8328], ["O", 0.0763, 0.8952, 0.4961], ["O", 0.2188, 0.6545, 0.5227], ["Y", 0.8541, 0.4222, 0.1462], ["O", 0.2514, 0.248, 0.1284], ["O", 0.737, 0.1023, 0.9046], ["O", 0.9892, 0.7194, 0.3397], ["O", 0.6427, 0.053, 0.6603], ["O", 0.9241, 0.2639, 0.8824], ["Y", 0.9033, 0.4366, 0.4947], ["O", 0.3825, 0.8848, 0.1221], ["Y", 0.5375, 0.7429, 0.8113], ["Y", 0.0261, 0.6488, 0.0276], ["O", 0.4417, 0.3987, 0.4879], ["O", 0.1589, 0.8133, 0.9303], ["O", 0.2444, 0.2511, 0.4715], ["Y", 0.0807, 0.9254, 0.2797], ["O", 0.8759, 0.491, 0.3194], ["O", 0.1941, 0.3092, 0.8831], ["Y", 0.5217, 0.9932, 0.5264], ["O", 0.0158, 0.4448, 0.0104], ["O", 0.1015, 0.4488, 0.4198], ["O", 0.0844, 0.1241, 0.3584], ["O", 0.2178, 0.8093, 0.3384], ["O", 0.0969, 0.3126, 0.6327], ["Ti", 0.7106, 0.9447, 0.3181], ["Y", 0.4028, 0.8267, 0.3059], ["Y", 0.07, 0.2538, 0.0256], ["Y", 0.5031, 0.509, 0.3142], ["O", 0.3695, 0.6445, 0.8444], ["O", 0.884, 0.8246, 0.6704], ["O", 0.124, 0.0828, 0.6222], ["O", 0.7215, 0.8085, 0.4187], ["O", 0.7296, 0.7402, 0.8687], ["O", 0.5665, 0.9324, 0.8697], ["O", 0.406, 0.1132, 0.6355], ["O", 0.1586, 0.0082, 0.1118], ["O", 0.1745, 0.641, 0.1359], ["Y", 0.6867, 0.306, 0.9063], ["Ti", 0.8965, 0.1085, 0.8856], ["Ti", 0.661, 0.6991, 0.5484], ["Y", 0.7422, 0.9278, 0.7702], ["O", 0.2926, 0.44, 0.2646], ["O", 0.5261, 0.7301, 0.0035], ["O", 0.817, 0.64, 0.5313], ["O", 0.3719, 0.8732, 0.4961], ["O", 0.201, 0.5038, 0.7389], ["O", 0.5046, 0.1006, 0.1031], ["Y", 0.6857, 0.6344, 0.0419], ["Ti", 0.222, 0.8169, 0.5186], ["O", 0.5488, 0.9502, 0.3269], ["O", 0.6417, 0.6041, 0.6899], ["Ti", 0.0836, 0.1915, 0.523], ["Y", 0.8864, 0.1583, 0.2919], ["Y", 0.157, 0.3025, 0.2996], ["Y", 0.5979, 0.4328, 0.6054], ["O", 0.7154, 0.035, 0.1818], ["O", 0.6019, 0.8243, 0.6342], ["O", 0.9174, 0.9259, 0.8991], ["O", 0.357, 0.3267, 0.6791]]}, "structure_after_r2scan": {"lattice_angstrom": [[11.653, -0.111, 0.267], [-0.111, 11.259, 0.228], [0.267, 0.228, 11.364]], "sites_fractional": [["Ti", 0.114, 0.9243, 0.9883], ["Y", 0.1527, 0.6341, 0.3183], ["O", 0.9488, 0.0767, 0.0727], ["Y", 0.3536, 0.0991, 0.0506], ["O", 0.8864, 0.4449, 0.6967], ["O", 0.0881, 0.0655, 0.8726], ["O", 0.7252, 0.4659, 0.9848], ["Y", 0.9076, 0.8093, 0.4699], ["O", 0.2014, 0.8564, 0.6741], ["Y", 0.8358, 0.6319, 0.7444], ["Ti", 0.3699, 0.3712, 0.1226], ["O", 0.3888, 0.6632, 0.2492], ["Y", 0.863, 0.8906, 0.0884], ["Y", 0.0347, 0.4188, 0.8057], ["Ti", 0.3912, 0.2434, 0.5184], ["Y", 0.2303, 0.4515, 0.5526], ["O", 0.641, 0.5608, 0.2156], ["O", 0.9244, 0.2457, 0.5255], ["O", 0.8836, 0.0615, 0.7388], ["O", 0.8629, 0.6481, 0.1026], ["O", 0.7474, 0.2647, 0.1614], ["Y", 0.3384, 0.4275, 0.8533], ["Y", 0.2242, 0.164, 0.7518], ["O", 0.6324, 0.2876, 0.7989], ["Y", 0.7863, 0.6451, 0.2901], ["O", 0.7252, 0.0784, 0.3864], ["O", 0.7137, 0.3606, 0.5505], ["Y", 0.5884, 0.9304, 0.0415], ["Y", 0.2067, 0.6871, 0.7627], ["O", 0.9979, 0.293, 0.1865], ["O", 0.3623, 0.5049, 0.0309], ["O", 0.3394, 0.0802, 0.871], ["O", 0.7004, 0.8067, 0.1663], ["O", 0.0447, 0.8433, 0.1193], ["Y", 0.5984, 0.1681, 0.2495], ["O", 0.4304, 0.2961, 0.9708], ["Y", 0.5066, 0.1346, 0.784], ["Y", 0.3382, 0.697, 0.0561], ["O", 0.4895, 0.179, 0.416], ["O", 0.8953, 0.9367, 0.2971], ["O", 0.5109, 0.3432, 0.1854], ["O", 0.5711, 0.5984, 0.4682], ["Y", 0.7877, 0.2406, 0.6823], ["Y", 0.0267, 0.9266, 0.7092], ["O", 0.0191, 0.6352, 0.8122], ["O", 0.0725, 0.8922, 0.4931], ["O", 0.2211, 0.6641, 0.5263], ["Y", 0.8605, 0.4249, 0.1226], ["O", 0.2494, 0.2536, 0.1314], ["O", 0.7714, 0.9988, 0.9395], ["O", 0.9784, 0.6908, 0.349], ["O", 0.6508, 0.0857, 0.6567], ["O", 0.921, 0.2424, 0.8861], ["Y", 0.8909, 0.4439, 0.4906], ["O", 0.3998, 0.9111, 0.1169], ["Y", 0.5323, 0.746, 0.8059], ["Y", 0.0337, 0.6527, 0.0142], ["O", 0.4249, 0.41, 0.491], ["O", 0.1947, 0.7925, 0.939], ["O", 0.2435, 0.2547, 0.4679], ["Y", 0.0899, 0.954, 0.2768], ["O", 0.8503, 0.4688, 0.3101], ["O", 0.1878, 0.3044, 0.879], ["Y", 0.5352, 0.0047, 0.522], ["O", 0.0123, 0.4556, 0.9953], ["O", 0.0953, 0.4551, 0.42], ["O", 0.0712, 0.1381, 0.361], ["O", 0.2175, 0.8279, 0.3306], ["O", 0.1141, 0.3102, 0.6423], ["Ti", 0.7122, 0.9374, 0.3076], ["Y", 0.4053, 0.8415, 0.2973], ["Y", 0.084, 0.2252, 0.0276], ["Y", 0.4856, 0.5101, 0.3132], ["O", 0.3732, 0.6389, 0.8267], ["O", 0.8747, 0.8208, 0.6648], ["O", 0.1112, 0.0813, 0.622], ["O", 0.7224, 0.7987, 0.4131], ["O", 0.7221, 0.7421, 0.8601], ["O", 0.5563, 0.9442, 0.8488], ["O", 0.4002, 0.1088, 0.6236], ["O", 0.1736, 0.0326, 0.0961], ["O", 0.1676, 0.624, 0.1338], ["Y", 0.6232, 0.3059, 0.9971], ["Ti", 0.9125, 0.0824, 0.9007], ["Ti", 0.6568, 0.6942, 0.5484], ["Y", 0.7341, 0.9322, 0.757], ["O", 0.3081, 0.4309, 0.2648], ["O", 0.5206, 0.736, 0.9991], ["O", 0.8094, 0.6308, 0.538], ["O", 0.3716, 0.889, 0.4868], ["O", 0.2063, 0.5001, 0.7327], ["O", 0.5433, 0.1181, 0.0714], ["Y", 0.6769, 0.6409, 0.0399], ["Ti", 0.2234, 0.8297, 0.5134], ["O", 0.553, 0.9602, 0.3229], ["O", 0.6287, 0.6025, 0.6953], ["Ti", 0.0733, 0.1996, 0.5275], ["Y", 0.8765, 0.1475, 0.2525], ["Y", 0.1519, 0.3156, 0.2927], ["Y", 0.5685, 0.4331, 0.6242], ["O", 0.7321, 0.0269, 0.1691], ["O", 0.6014, 0.832, 0.6229], ["O", 0.9725, 0.8842, 0.9124], ["O", 0.3971, 0.3182, 0.6968]]}, "run_times": ["r²SCAN and HSE06 on the channel's crystal in our DFT code (4 atoms): 11 s on 16 vCPUs (Intel Xeon).", "melt, quench and vibrations of the glass with PET-MAD, 6 runs (104 atoms): 2,164 to 2,673 s each on 4 vCPUs (AMD EPYC).", "r²SCAN relaxation of the glass in our DFT code, 6 runs (104 atoms): 203 to 1,506 s each on 16 vCPUs (AMD EPYC, Intel Xeon).", "levels of the glass in our DFT code, once with HSE06 and twice with dielectric-dependent PBE0, 6 runs (104 atoms): 273 to 730 s each on 16 vCPUs (AMD EPYC, Intel Xeon).", "melt and quench of the insulator on the channel with PET-MAD, 10 runs (281 atoms): 1,304 to 1,877 s each on 16 vCPUs (AMD EPYC).", "r²SCAN relaxation of the stack in our DFT code, 10 runs (371 atoms): 334 to 1,432 s each on 16 vCPUs (AMD EPYC, Intel Xeon)."]}